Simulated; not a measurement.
{"formula": "Sr5Ir2Zn5", "space_group": "C2/m", "property": "Mössbauer parameters", "of": {"nucleus": "193Ir"}, "method": {"name": "r²SCAN", "program": "dft", "known_error": "These runs use's own PAW data, which differ from the ground state's."}, "notes": ["Spin–orbit coupling is left out, which can move the gradients at and beside Ir. In our tests it moved some heavy elements' by next to nothing, and Bi's in Bi₂Se₃ by over half."], "structure": {"cell": {"a": 16.307, "b": 4.281, "c": 12.063, "beta": 129.36}, "sites": [["Sr", "2a", 0, 0, 0], ["Sr", "4i", 0.3033, 0, 0.4229], ["Sr", "4i", 0.3847, 0, 0.1844], ["Ir", "4i", 0.3879, 0, 0.7415], ["Zn", "2c", 0, 0, 0.5], ["Zn", "4i", 0.0688, 0, 0.3177], ["Zn", "4i", 0.2928, 0, 0.8381]], "relaxed_in": "r²SCAN", "starting_structure": "a calculated one from the Alexandria database"}, "values": {"sites": {"Ir": {"isomer_shift_mm_per_s": 1.55, "quadrupole_splitting_mm_per_s": 2.12, "Vzz_1e21_V_per_m2": 13.7, "asymmetry": 0.18, "Vzz_axis": "at 89° to its shortest bond (to Zn)"}}}, "ground_state": {"method": "r²SCAN", "program": "dft", "energy_above_hull_meV_per_atom": 48, "magnetic_order": "none"}, "notes_on_the_results": {"notes": ["The parameters are for atoms at rest. Velocities are for the γ ray of 73 keV. The splitting has the sign of eQVzz, for the ground level's tabulated quadrupole moment Q of +751 mb (Stone, IAEA, INDC(NDS)-0833, 2021).", "By Löwdin's projections in the DFT code, Ir's d orbitals hold 8.50 electrons, and dxy + dx²−y² − (dxz + dyz)/2 − dz² is −0.07, with z along the axis of Vzz. These counts move charge from anions to cations, so they compare only between sites with like neighbours, and to about 0.03 electron. A positive imbalance makes Vzz more positive, but uneven p orbitals, which aren't counted, often outweigh it.", "The isomer shift is against Ir metal, from the density at the nucleus by a straight line that is fitted to the measured shifts of 7 sites. So few sites make the known error itself unsure, and five of them are complex ions, which we calculated in salts of our own choice."]}, "run_times": {"this_property": ["r²SCAN single point with electric field gradients (12 atoms, 648 k-points): 3.2 min on 4 vCPUs (Intel Xeon).", "r²SCAN single point with electric field gradients on a coarser k-mesh as a check (12 atoms, 300 k-points): 78 s on 4 vCPUs (Intel Xeon).", "r²SCAN single point (12 atoms, 300 k-points): 28 s on 16 vCPUs (AMD EPYC).", "Together these used 26 vCPU-minutes."]}}